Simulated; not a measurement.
{"formula": "PtSnO4", "space_group": "I4_1md", "property": "phonon spectrum", "method": {"name": "harmonic phonons by finite displacements in r²SCAN", "program": "The DFT code for the forces and phonopy 4.13 for the dynamical matrices, with our own scripts for the force constants, their interpolation and the sums", "known_error": "In our tests of r²SCAN on insulators without moments, the highest optical frequency at Γ, without any longitudinal shift, was typically 1.3% from the measured one (91 crystals) and the entropy at 298 K 1.2% (62), with nine in ten within about 6 and 4%, but one soft polar mode was 30% too low. Those tests had phonopy's usual interpolation, and not this one, which hasn't been tested against measurement. It's least sure for the softest sound waves, which it can make too stiff or too soft, and so for the displacements, above all in layers, chains or molecules."}, "notes": ["The force constants are from frozen waves at 4 distinct wavevectors, on a superlattice that is at least 11 Å across.", "The LO–TO splitting is from Born charges and ε∞ found by perturbation theory with r²SCAN.", "The sums over the modes are given whether or not the crystal survives to each temperature, and leave out anharmonicity and thermal expansion.", "An instability between the calculated wavevectors could be missed, as could a weak one to a uniform strain.", "The Debye temperature is that of a Debye spectrum with the same mean frequency, and can lie far from the usual one, which rests on the sound waves.", "Wavevectors q are in the reciprocal axes of the conventional cell.", "The values leave out spin–orbit coupling.", "The remaining notes are on the crystal's structure and ground state.", "In our tests on compounds of Rh, Ir, Pd, Pt or Au with oxygen or a halogen, the gap in r²SCAN was typically 30 to 50% narrower than HSE06's, which may itself be too wide."], "values": {"has_imaginary_modes": false, "highest_frequency_cm-1": 787, "optical_frequencies_at_gamma_cm-1": [48, 118, 118, 165, 187, 187, 214, 220, 236, 236, 256, 256, 279, 279, 284, 284, 312, 550, 550, 568, 568, 576, 598, 605, 614, 615, 615, 688, 688, 703, 742, 751, 787], "frequencies_at_zone_boundary_cm-1": {"q = (0, 0, 1)": [79, 79, 125, 125, 156, 156, 171, 171, 173, 173, 217, 217, 233, 233, 264, 264, 284, 284, 325, 325, 550, 550, 564, 564, 582, 582, 614, 614, 632, 632, 689, 689, 735, 735, 770, 770], "q = (1/2, 0, 1/2)": [88, 102, 121, 142, 147, 157, 173, 177, 191, 201, 221, 222, 231, 232, 249, 255, 266, 288, 290, 315, 535, 560, 576, 577, 592, 608, 613, 618, 630, 665, 684, 686, 716, 738, 750, 777], "q = (1/2, 1/2, 0)": [113, 113, 128, 128, 151, 151, 171, 171, 182, 182, 208, 208, 218, 218, 256, 256, 302, 302, 317, 317, 551, 551, 568, 568, 598, 598, 609, 609, 655, 655, 688, 688, 729, 729, 773, 773]}, "dispersion_cm-1": {"(ζ, 0, 0)": {"ζ = 0": [0, 0, 0, 48, 118, 129, 165, 187, 194, 214, 220, 236, 237, 256, 256, 279, 284, 284, 303, 312, 550, 550, 568, 576, 583, 598, 605, 614, 615, 627, 688, 703, 742, 751, 752, 787], "ζ = 1/2*": [51, 85, 125, 130, 142, 143, 155, 182, 182, 188, 208, 229, 232, 233, 255, 264, 286, 300, 314, 323, 552, 558, 564, 569, 589, 600, 609, 611, 618, 657, 687, 688, 728, 746, 757, 784], "ζ = 1": [79, 79, 125, 125, 156, 156, 171, 171, 173, 173, 217, 217, 233, 233, 264, 264, 284, 284, 325, 325, 550, 550, 564, 564, 582, 582, 614, 614, 632, 632, 689, 689, 735, 735, 770, 770]}, "(ζ, ζ, 0)": {"ζ = 0": [0, 0, 0, 48, 118, 129, 165, 187, 194, 214, 220, 236, 237, 256, 256, 279, 284, 284, 303, 312, 550, 550, 568, 576, 583, 598, 605, 614, 615, 627, 688, 703, 742, 751, 752, 787], "ζ = 1/4*": [62, 82, 92, 105, 130, 140, 150, 177, 182, 213, 216, 229, 232, 252, 253, 256, 292, 296, 307, 318, 551, 560, 563, 575, 592, 599, 604, 610, 631, 634, 683, 702, 737, 741, 759, 784], "ζ = 1/2": [113, 113, 128, 128, 151, 151, 171, 171, 182, 182, 208, 208, 218, 218, 256, 256, 302, 302, 317, 317, 551, 551, 568, 568, 598, 598, 609, 609, 655, 655, 688, 688, 729, 729, 773, 773]}, "(0, 0, ζ)": {"ζ = 0": [0, 0, 0, 48, 118, 118, 165, 187, 187, 214, 220, 236, 236, 256, 256, 279, 279, 284, 300, 312, 550, 550, 568, 568, 594, 598, 614, 615, 615, 677, 688, 688, 710, 742, 751, 787], "ζ = 1/2*": [90, 90, 106, 106, 141, 175, 185, 185, 197, 203, 212, 216, 216, 232, 244, 260, 260, 303, 303, 306, 541, 541, 581, 581, 593, 602, 609, 609, 627, 662, 683, 683, 721, 737, 751, 782], "ζ = 1": [79, 79, 125, 125, 156, 156, 171, 171, 173, 173, 217, 217, 233, 233, 264, 264, 284, 284, 325, 325, 550, 550, 564, 564, 582, 582, 614, 614, 632, 632, 689, 689, 735, 735, 770, 770]}}, "density_of_states": {"bin_width_cm-1": 40, "percent_of_modes": [0, 1, 6, 10, 9, 12, 9, 8, 1, 0, 0, 0, 0, 5, 10, 10, 3, 5, 7, 4]}, "mean_frequency_cm-1": 399, "mean_frequency_by_element_cm-1": {"Pt": 203, "Sn": 217, "O": 494}, "debye_temperature_of_the_mean_frequency_K": 766, "widest_gap_cm-1": 210, "branch_groups": [{"branches": 20, "range_cm-1": [0, 325], "kinetic_energy_percent": {"O": 43, "Sn": 29, "Pt": 28}}, {"branches": 12, "range_cm-1": [535, 703], "kinetic_energy_percent": {"O": 95}}, {"branches": 4, "range_cm-1": [710, 787], "kinetic_energy_percent": {"O": 97}}], "zero_point_energy_meV_per_atom": 74.2, "vibrational_free_energy_meV_per_atom": {"50 K": 74, "100 K": 73, "200 K": 65, "298 K": 50, "600 K": -31, "1000 K": -192}, "vibrational_entropy_J_per_K_mol_atoms": {"50 K": 0.9, "100 K": 4.2, "200 K": 11.5, "298 K": 17.9, "600 K": 32.3, "1000 K": 44.3}, "isochoric_heat_capacity_J_per_K_mol_atoms": {"50 K": 2.4, "100 K": 7.4, "200 K": 13.9, "298 K": 18.0, "600 K": 22.7, "1000 K": 24.1}, "isochoric_specific_heat_at_298_K_J_per_g_K": 0.286, "mean_on_site_force_constant_N_per_m": {"Pt": 646, "Sn": 430, "O": 273}, "rms_displacement_along_one_axis_at_298_K_Å": {"Pt": 0.046, "Sn": 0.054, "O": 0.08}, "rms_displacement_along_one_axis_at_0_K_Å": {"Pt": 0.023, "Sn": 0.029, "O": 0.054}, "rms_displacement_by_axis_at_298_K_Å": {"Pt": {"c": 0.042, "perpendicular to c": 0.048}, "Sn": {"c": 0.047, "perpendicular to c": 0.057}, "O": {"c": 0.058, "perpendicular to c": 0.089}}}, "structure": {"cell": {"a": 6.564, "c": 6.4}, "sites": [["Pt", "4a", 0, 0, 0], ["Sn", "4a", 0, 0, 0.4945], ["O", "8b", 0, 0.3073, 0.0001], ["O", "8b", 0, 0.309, 0.4929]], "relaxed_in": "r²SCAN", "starting_structure": "a calculated one, made by putting other elements into a structure from the Materials Project or the Crystallography Open Database and relaxing it with the learned potential PET-OMat"}, "ground_state": {"method": "r²SCAN", "program": "dft", "energy_above_hull_meV_per_atom": 18, "magnetic_order": "none"}, "notes_on_the_results": {"notes": ["For the interpolation, each force constant, apart from the dipoles' part, which is summed by Ewald's method, is shared among its pair's periodic images, with weights that fall as the seventh power of their distance, and the shares are then adjusted to meet Born and Huang's conditions of rotational invariance and zero stress. That leaves the modes at the superlattice's own wavevectors as they were calculated.", "The optical frequencies at Γ are without the shift of the longitudinal modes, which takes none above the highest.", "The zone's boundary is listed only where a wave doubles the cell. The softest mode there has 56% of its kinetic energy on Sn, 32% on Pt and 12% on O, and moves the atoms mostly perpendicular to c. Sn moves furthest.", "The dispersion's lines are in the reciprocal axes of the conventional cell, and run from Γ up to the wave that doubles the primitive cell. A point with * is interpolated, which is least sure for the lowest branches, and can make a real mode imaginary, or an imaginary one real. At ζ = 0 the longitudinal modes have their shift for that direction."]}, "run_times": {"this_property": ["r²SCAN single point (12 atoms, 6×6×6 k-mesh): 16 s on 4 vCPUs (AMD EPYC).", "r²SCAN single point, 49 runs: from 9 s (12 atoms, 6×6×6 k-mesh) to 24 s (24 atoms, 108 k-points) on 16 vCPUs (AMD EPYC), summing to 14 min.", "r²SCAN DFPT permittivity and Born charges with their ground state (12 atoms, 192 k-points, further k-points of its own for the field's response): 27 s on 16 vCPUs (AMD EPYC).", "phonopy, phonon spectrum and thermal properties from given force constants (12 atoms): 3 s on 4 vCPUs (AMD EPYC).", "phonopy, phonon spectrum and thermal properties from given force constants (12 atoms): 13 s on 1 vCPU (Intel Xeon).", "phonopy, phonon density of states from given force constants (12 atoms): 4 s on 1 vCPU (Intel Xeon).", "phonopy, phonon dispersion from given force constants (12 atoms): 1 s on 1 vCPU (Intel Xeon).", "Together these used 3.9 vCPU-hours."]}}